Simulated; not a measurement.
{"formula": "Rb2TlNpBr6", "space_group": "P2_1/c", "property": "band gap", "method": {"name": "HSE06, without phonons or spin–orbit coupling", "program": "dft", "known_error": "We have no test on such magnets, and in our tests on four magnetic dioxides of actinides HSE06 missed the measured gap by 0.3 eV on average."}, "notes": ["The least direct gap is taken within one spin.", "HSE06's band edges were sought on its k-mesh, at points where the ground state's bands lie at or near their edges, and where its own levels pointed to a narrower gap. So a place that symmetry doesn't fix is usually taken from those bands, and is only rough.", "Spin–orbit coupling, which is left out, splits a partly filled f shell, and may change this gap markedly.", "Coordinates of k are in the reciprocal axes of the conventional cell.", "The remaining notes are on the crystal's structure and ground state.", "A partly filled 5f shell has several states in r²SCAN, and a calculation can end in one that is up to 0.1 eV per atom above the lowest, with another gap and another ranking of the magnetic orders.", "The ground state's moments on neptunium are the spins alone, without the orbital moments that spin–orbit coupling brings. The real moments on neptunium, and their order, may be quite different, or they may vanish.", "r²SCAN puts the filled 5f levels of neptunium too high and the empty ones too low, so the real gap may be much wider than r²SCAN's, as it was by 1.5 to 2 eV in our tests of three dioxides.", "r²SCAN+rVV10 can choose the wrong magnetic order, or give one to a crystal that really has none."], "caution": "The crystal's structure or ground state is in some doubt; see the notes after the results.", "values": {"band_gap_eV": 3.64, "gap_type": "indirect", "valence_top_at": "zone-boundary point k = (0, 0.5, 0.5)", "conduction_bottom_at": "near k = (0.51, 0, −0.12)", "least_direct_gap_eV": 3.73, "least_direct_gap_at": "zone-boundary point k = (0, 0.5, 0)", "band_gap_with_spin_orbit_eV": null}, "structure": {"cell": {"a": 7.646, "b": 8.715, "c": 13.314, "beta": 121.83}, "sites": [["Rb", "4e", 0.2042, 0.0952, 0.7495], ["Tl", "2a", 0, 0, 0], ["Np", "2d", 0.5, 0, 0.5], ["Br", "4e", 0.1337, 0.1688, 0.4456], ["Br", "4e", 0.2808, 0.7101, 0.4347], ["Br", "4e", 0.3963, 0.0515, 0.2609]], "relaxed_in": "r²SCAN+rVV10", "starting_structure": "a calculated one from the Alexandria database"}, "ground_state": {"method": "r²SCAN+rVV10", "program": "dft", "energy_above_hull_meV_per_atom": 44, "band_gap_eV": 1.88, "band_gap_with_spin_orbit_eV": 1.71, "magnetic_order": "ferromagnetic", "kind_of_order_is_decided_in_this_method": false}, "notes_on_the_results": {"notes": ["Both edges belong to the majority spin.", "HSE06 with spin–orbit coupling isn't set up here for magnets. The change that the coupling makes in r²SCAN+rVV10 would leave a gap of 3.47 eV, but what it does to this partly filled shell there needn't hold in HSE06.", "The remaining notes are on the crystal's structure and ground state.", "The magnetic order is undecided, since the lowest states are too close to rank with confidence. The spins lie 7.6 Å or more apart and hardly couple, so they would be paramagnetic at all but the lowest temperatures."]}, "run_times": {"this_property": ["HSE06 single point with band energies, 2 runs (20 atoms, 12 k-points, bands at 8 k-points, spin-polarised): 11 to 12 min each on 32 vCPUs (Intel Xeon).", "PBEsol+U single point, 2 runs (20 atoms, 4 k-points, spin-polarised): 26 to 85 s each on 4 vCPUs (Intel Xeon).", "PBEsol+U single point (20 atoms, 4 k-points, spin-polarised): 55 s on 16 vCPUs (Intel Xeon).", "PBEsol+U search for the lowest filling of the orbitals (20 atoms, 4 k-points, spin-polarised, light settings): 6.4 min on 4 vCPUs (Intel Xeon).", "Together these used 13 vCPU-hours."]}}